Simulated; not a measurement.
{"material": "amorphous Zn₆₂W₂₀Ge₁₈ oxide", "nominal_atomic_percent": {"Ge": 6.98, "O": 61.24, "W": 7.75, "Zn": 24.03}, "how_its_cells_were_made": "The learned potential PET-MAD-S 1.6 cooled 6 melts of about 101 atoms (starting temperature 2200 to 2700 K) at 47 to 59 K/ps, with its pressure corrected to DFT's, to 45% of their starting temperature, and then to 300 K in a few ps. VASP, in r²SCAN+rVV10 without spin, then relaxed each glass's atoms and volume at 0 K. Springs kept the hot anions from pairing. So fast a quench leaves more disorder than a real glass has, and the composition may really crystallise or unmix.", "cell": "Number 3 of 6. One cell's values scatter about the glass's.", "atoms_in_the_cell": {"Ge": 7, "O": 62, "W": 8, "Zn": 24}, "structure": {"method": "A learned potential's quench, last relaxed in r²SCAN+rVV10 by our DFT code.", "cubic_cell_side_angstrom": 10.694, "positions_angstrom": {"Ge": [[4.53, 5.87, 0.7], [5.75, 2.05, 3.28], [0.93, 5.94, 7.24], [3.48, 10.14, 3.86], [8.35, 2.1, 5.15], [7.19, 0.08, 1.18], [3.01, 8.08, 5.9]], "O": [[6.76, 2.7, 4.54], [10.68, 4.22, 1.51], [0.34, 9.8, 9.96], [7.78, 0.32, 10.23], [3.28, 3.2, 8.63], [4.52, 3.21, 2.88], [7.96, 0.41, 5.51], [4.9, 7.42, 10.59], [8.74, 3.2, 6.47], [5.12, 2.17, 10.32], [6.66, 1.71, 1.76], [1.62, 6.85, 5.92], [2.64, 5.38, 3.53], [4.31, 7.04, 5.33], [1.05, 4.25, 6.7], [2.47, 8.5, 10.51], [4.03, 9.78, 5.54], [10.36, 1.56, 1.03], [3.09, 8.7, 7.62], [2.34, 0.7, 3.49], [5.16, 1.34, 6.94], [7.76, 4.45, 2.07], [4.14, 4.04, 5.76], [10.15, 9.85, 4.4], [7.06, 5.96, 6.87], [0.38, 9.58, 1.91], [6.62, 8.66, 4.31], [10.6, 2.04, 9.15], [9.91, 6.16, 7.48], [7.41, 7.09, 1.87], [2.91, 0.57, 8.83], [2.32, 2.7, 0.5], [2.89, 5.38, 0.44], [8.46, 3.22, 10.5], [4.78, 6.19, 8.26], [5.42, 10.21, 9.3], [8.41, 10.28, 2.27], [2.64, 1.86, 6.29], [9.36, 2.0, 3.71], [6.63, 5.81, 4.24], [5.12, 0.49, 3.76], [1.37, 7.27, 1.99], [9.24, 4.91, 4.32], [8.64, 10.61, 7.94], [2.14, 8.75, 4.42], [0.19, 4.48, 9.67], [7.72, 5.73, 9.51], [4.81, 6.31, 2.37], [10.2, 7.33, 0.03], [7.62, 8.34, 9.35], [5.64, 4.83, 10.54], [6.3, 9.25, 7.05], [6.09, 9.46, 1.16], [3.51, 0.35, 0.85], [0.38, 9.42, 7.1], [10.47, 1.16, 6.15], [5.92, 3.63, 7.96], [9.38, 7.25, 3.43], [3.94, 8.93, 2.64], [1.35, 3.04, 3.87], [8.69, 8.51, 6.14], [1.88, 6.25, 8.65]], "W": [[9.63, 9.98, 6.21], [7.05, 9.81, 8.62], [8.04, 5.82, 3.14], [6.28, 5.29, 8.39], [0.77, 8.47, 0.57], [3.47, 1.59, 10.29], [10.18, 3.07, 0.04], [4.0, 2.72, 6.99]], "Zn": [[2.16, 4.52, 9.55], [9.67, 0.4, 9.68], [1.21, 1.4, 4.94], [6.16, 10.32, 5.27], [10.28, 3.61, 3.32], [6.98, 7.2, 0.05], [8.78, 5.15, 6.22], [10.52, 2.73, 7.32], [9.65, 6.04, 9.41], [2.01, 4.45, 5.04], [0.4, 8.15, 3.68], [4.63, 5.03, 3.98], [3.42, 7.38, 9.07], [6.65, 3.33, 0.54], [4.23, 9.24, 0.6], [3.06, 7.24, 3.17], [1.55, 5.29, 1.88], [1.6, 9.86, 8.49], [5.81, 8.14, 2.66], [8.39, 8.89, 3.61], [6.22, 7.37, 5.72], [2.67, 2.47, 2.56], [10.09, 0.48, 2.67], [4.28, 10.33, 7.54]]}}, "density": {"method": "The volume that VASP's r²SCAN+rVV10 gave after the learned potential's quench.", "known_error": "It was 4% from the measured density (root mean square) in 45 oxide glasses and dense films.", "g_per_cm3": 6.16}, "thermal_conductivity": {"method": "Calculated by the harmonic theory of Allen and Feldman, in r²SCAN+rVV10 without spin, by our plane-wave PAW DFT code. That relaxed the cell's atoms again at its volume, to 0.003 eV/Å, and found its force constants by perturbation theory, at 500 eV and Γ. They were interpolated to 4×4×4 wavevectors, with the long-ranged forces of the Born charges. A mode's diffusivity sums its couplings to the others by the heat flux, and we gave that sum's delta function a Gaussian's standard deviation of 0.98 meV, which is four spacings of the lower half of the modes. The modes have Bose–Einstein statistics, and the structure is frozen at every temperature. Anharmonicity, the long free paths of sound waves, any electrons' heat and a film's interfaces are left out.", "known_error": "It usually reads low, and it failed its check on films. For about 55 bulk oxide glasses at room temperature, it gave a median 0.8 of the measured value, and 0.65 to 1.1 for eight in ten. About a quarter of those were measured as diffusivities, which we multiplied by our own heat capacities. For 19 oxide and nitride films the median was 0.8 too, but that range was 0.5 to 1.6, and it predicted the changes between one laboratory's films no better than assuming none. In–Zn and In–Ga–Zn oxides read 0.45 to 0.75, and no oxide of Hf or Zr could be checked. Other temperatures are nearly unchecked, and the cold values can be much lower still, as Si₃N₄'s was at 100 K.", "at_300_k_w_per_m_k": 0.728, "along_x_y_and_z_at_300_k_w_per_m_k": [0.71, 0.725, 0.748], "by_temperature_w_per_m_k": {"100 K": 0.434, "150 K": 0.556, "200 K": 0.635, "250 K": 0.689, "300 K": 0.728, "400 K": 0.777, "500 K": 0.805, "600 K": 0.822}}, "dielectric_response": {"method": "Perturbation theory in r²SCAN+rVV10 by our DFT code, on a shifted 2×2×2 mesh, with the ions' part from the harmonic modes at Γ. One soft mode can dominate that part in a cell.", "known_error": "These weren't themselves checked against measurements. In 356 oxide cells both constants were a median 2% above those of a method in VASP, whose static constant erred by about 25% against measured oxides. That one was 1.6 to 1.8 times too high for five of nine films with much La or Zr, and only 0.4 to 0.6 of the four highest measured constants, those of Nb₂O₅, SrTa₂O₆, LaLuO₃ and a bismuth borate.", "electronic_dielectric_constant": 3.96, "static_dielectric_constant": 14.9, "mean_born_charges_e": {"Ge": 3.44, "O": -1.99, "W": 5.32, "Zn": 2.36}}, "run_times": ["r²SCAN+rVV10 relaxation, perturbation theory with a field and Allen–Feldman sums in our DFT code (101 atoms): 590 s on 16 vCPUs (AMD EPYC)."]}